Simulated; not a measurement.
{"formula": "Sc2TeO6", "space_group": "P4_2/mnm", "property": "point defect", "of": {"defect": "Sb on Te's site"}, "method": {"name": "DD-RSH-CAM supercell at one k-point, with the atoms held where r²SCAN left them after a search in PBEsol, and corrected for its size", "program": "VASP 6.6.1, with our DFT code for the band gap and the permittivities, and pydefect 0.10.1 for the correction", "known_error": "Four deep acceptors' levels were 0.4 to 1.2 eV deeper than measured."}, "notes": ["Charges from +1 to −1 were calculated, in a supercell of 72 atoms whose images lie 9.5 Å apart. There, at one mean-value k-point, away from Γ, VASP relaxed nine defect structures with PBEsol, and then, with r²SCAN, the best at each charge that the defect held. A relaxation stops, often at its first step in the second functional, once it is predicted to gain under 4 meV more in the first or 8 meV in the second, and that gain is counted. One that runs out of steps may have up to 50 meV left. The size correction (after Kumagai and Oba) uses a static permittivity of 14.7 to 15.6 by axis.", "VASP then ran DD-RSH-CAM on three of the defect's structures and on the perfect cell, with the atoms held. Those are the states that were stable in r²SCAN or might become so, and the hybrid hasn't tested any other charge. The valence-band top is the perfect cell's highest level, moved by r²SCAN's step from its k-point to the true top, and the gap of 6.0 eV is DD-RSH-CAM's by our DFT code. These values leave out spin–orbit coupling, which hardly changes the ground state's gap. DD-RSH-CAM's share of exact exchange falls from 100% at short range to 24% at long range, which is the inverse of the crystal's electronic permittivity, and is half way between at 0.3 Å.", "This Sb has no valence electron left to give once the defect's charge is −1, so at +1 the further holes are on the host's atoms. Only the nearest neighbours are listed, so longer bonds may be left out.", "The remaining notes are on the crystal's structure and ground state.", "The gap in r²SCAN is typically 20 to 30% too narrow, by our tests."], "caution": "Some of these results are doubtful; see the notes after them.", "values": {"host_band_gap_eV": 5.95, "stable_charges": [1, 0, -1], "further_charges_may_be_stable": true, "transition_levels": [{"charges": "+1/0", "above_valence_band_eV": 0.11, "below_conduction_band_eV": 5.84}, {"charges": "0/-1", "above_valence_band_eV": 1.55, "below_conduction_band_eV": 4.41}]}, "structure": {"cell": {"a": 4.739, "c": 9.46}, "sites": [["Sc", "4e", 0, 0, 0.3351], ["Te", "2a", 0, 0, 0], ["O", "4f", 0.2889, 0.2889, 0], ["O", "8j", 0.3117, 0.3117, 0.3463]], "relaxed_in": "r²SCAN", "starting_structure": "a calculated one from the Alexandria database"}, "ground_state": {"method": "r²SCAN", "program": "our DFT code", "energy_above_hull_meV_per_atom": 11, "magnetic_order": "none"}, "notes_on_the_results": {"notes": ["As the Fermi level rises through the gap, the defect's charge goes from +1 to 0, then −1. (+1/0) lies 0.11 eV above the valence-band top and 5.84 eV below the conduction-band bottom. (0/−1) lies 1.55 eV above the valence-band top and 4.41 eV below the conduction-band bottom.", "Counting from the valence-band top, the study from r²SCAN's energies, in HSE06's gap of 4.3 eV, has (0/−1) at 0.61 eV. That puts (0/−1) 3.74 eV below HSE06's conduction-band bottom. That study's energy at a charge of 0 isn't plain r²SCAN's, whose self-interaction tends to spread a carrier. The trapped hole's energy is taken from its orbital, as calculated in the same structure without that carrier.", "At a charge of −1, it has 6 O at 1.99 Å, where Te had 6 O at 1.93 Å. At a charge of 0, with one unpaired electron and 80% of the atoms' spin on one O, it has 6 O at 1.94 to 2.04 Å, where Te had 6 O at 1.93 Å. At a charge of +1, it has 6 O at 1.90 to 2.03 Å, where Te had 6 O at 1.93 Å, and lies 0.3 Å off the site.", "At a charge of 0, DD-RSH-CAM leaves a force of 1.7 eV/Å, net of any in the perfect cell, on an atom, so that state might gain up to some tenths of an eV by relaxing. With self-interaction taken out, the study in r²SCAN traps a hole 0.61 eV from the valence-band top, at a charge of 0. Methods can differ by half an eV or more on such a carrier, even on one structure.", "No starting structure put a second hole into the first one's distortion, so a state with two may lie lower than any here, which would deepen its level or add one.", "The level (+1/0) lies so near the valence-band top that the charge +1 may not be stable. In the study in r²SCAN, the last hole at a charge of +1 is bound hardly more deeply, if at all, than one that traps itself in the perfect crystal, which gains 0.31 eV with its self-interaction avoided. So it may belong or pass to the host, and that charge may not be stable. In our tests on nine oxides of Zn, Cd or main-group metals, DD-RSH-CAM's gap was always wider than the measured one, by 0.7 eV on average. So this gap may be too wide, and levels may lie nearer one edge or both than is given.", "The remaining notes are on the crystal's structure and ground state.", "The crystal lies 11 meV per atom above another structure of this formula, one from the Materials Project in space group P321."]}, "run_times": {"this_property": ["Our DFT code, r²SCAN DFPT permittivity and Born charges with their ground state (18 atoms, 75 k-points, further k-points of its own for the field's response): 22 s on 16 vCPUs (Intel Xeon).", "Our DFT code, RPA@r²SCAN dielectric matrix at one q-point with its ground state (18 atoms, 4 k-points, 886 empty bands, 150 eV screening cutoff): 30 s on 16 vCPUs (Intel Xeon).", "Our DFT code, DD-RSH-CAM single point (18 atoms, 32 k-points): 41 s on 16 vCPUs (AMD EPYC).", "Our DFT code, DD-RSH-CAM's screened stand-in single point with band energies (18 atoms, 32 k-points, bands at 1 k-point): 49 s on 16 vCPUs (Intel Xeon).", "Our DFT code, r²SCAN single point (18 atoms, 75 k-points): 12 s on 4 vCPUs (Intel Xeon).", "Our DFT code, HSE06 single point with band energies (18 atoms, 32 k-points, bands at 1 k-point): 21 s on 16 vCPUs (AMD EPYC).", "Our DFT code, r²SCAN single point with band energies (18 atoms, 108 k-points, bands at 4 k-points): 21 s on 4 vCPUs (Intel Xeon).", "Our DFT code, r²SCAN DFPT Γ-point phonons, permittivity and Born charges with their ground state (18 atoms, 75 k-points, further k-points of its own for the field's response): 21 s on 16 vCPUs (AMD EPYC).", "pydefect, finite-size charge corrections, 16 runs: 2 to 3 s each on 4 vCPUs (AMD EPYC), summing to 39 s.", "Its runs, timed or not, include those on the perfect crystal, and the semilocal search for the defect's structures."]}}